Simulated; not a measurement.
{"formula": "K3TaSe4", "space_group": "Pnma", "property": "orbital make-up of the electronic states", "method": {"name": "r²SCAN+rVV10, with Löwdin's projections of the states", "program": "our DFT code", "known_error": "In our tests on 61 crystals, our DFT code and VASP agreed within 0.05 eV on a centre and 1 point on a share nine times in ten, but another choice of orbitals often changes a share by 10 to 60% of itself, and typically moves a centre by 0.1 eV, or by 0.3 for an early metal's d and 0.7 for a metal's p."}, "notes": ["Our DFT code projects the states on free atoms' orbitals, made orthogonal by Löwdin's method, and our own script averages over energy, so counts and shares are approximate.", "A shell's centre is the mean energy of the middle 80% of its filled states, over all its element's atoms, and its marks are the means around their 10% and 90% points. Its count includes its share of the bonds, so a formally empty shell has one too.", "Energies are from the valence-band top, and states are counted down to −17 eV. A shell may have gaps between its marks, so its centre is a mean and needn't be a level. Weight in a distant band can pull a mark far out, and the centre too.", "The shares of the highest filled and the lowest empty state are means over any states that are degenerate with them. Those within 0.3 eV can differ, since a flatter band nearby can outweigh that state.", "The rest of the states lies in shells that aren't named, such as most elements' outer s, or in no orbital, as between the atoms. Most metals' empty p shells aren't projected on, so their neighbours' counts and shares take in part of that weight.", "These states are calculated without spin–orbit coupling, which would split Se 4p and Ta 5d.", "The remaining notes are on the crystal's structure and ground state.", "The gap in r²SCAN+rVV10 is typically 20 to 30% too narrow, by our tests."], "structure": {"cell": {"a": 9.59, "b": 11.022, "c": 9.652}, "sites": [["K", "4c", 0.1293, 0.25, 0.0883], ["K", "8d", 0.0563, 0.5455, 0.2915], ["Ta", "4c", 0.2116, 0.25, 0.5156], ["Se", "4c", 0.19, 0.25, 0.762], ["Se", "4c", 0.4824, 0.25, 0.0847], ["Se", "8d", 0.1663, 0.5706, 0.9475]], "relaxed_in": "r²SCAN+rVV10", "starting_structure": "a calculated one from the Materials Cloud three-dimensional crystals database, as copied in the data set Massive Atomic Diversity"}, "values": {"filled_shells": {"K 3p": {"electrons_per_atom": 6.0, "centre_eV": -13.28, "lower_mark_eV": -13.5, "upper_mark_eV": -13.1}, "Ta 5d": {"electrons_per_atom": 3.7, "centre_eV": null, "lower_mark_eV": null, "upper_mark_eV": -1.6}, "Se 4p": {"electrons_per_atom": 4.8, "centre_eV": -1.56, "lower_mark_eV": -2.8, "upper_mark_eV": -0.4}}, "shares_within_0.3_eV_of_the_valence_band_top_percent": {"Se 4p": 97, "Ta 5d": 1, "the rest": 2}, "shares_within_0.3_eV_of_the_conduction_band_bottom_percent": {"Ta 5d": 62, "Se 4p": 23, "the rest": 15}, "shares_of_the_highest_filled_state_percent": {"Se 4p": 98, "Ta 5d": 1, "the rest": 1}, "shares_of_the_lowest_empty_state_percent": {"Ta 5d": 66, "Se 4p": 17, "the rest": 17}}, "ground_state": {"method": "r²SCAN+rVV10", "program": "our DFT code", "energy_above_hull_meV_per_atom": 0, "magnetic_order": "none"}, "notes_on_the_results": {"notes": ["Part of Ta 5d lies far down, among the s bands, which pull its lower mark down to −7.1 eV, and can pull its centre too, which comes out at −2.20 eV, so neither is given as a value.", "The highest energy at which K 3p holds most of the states is −13.07 eV, and the next band begins 0.80 eV above that."]}, "run_times": {"this_property": ["Our DFT code, r²SCAN+rVV10 single point with density of states (32 atoms, 3×3×3 k-mesh, 180-point k-mesh for the density of states): 2.5 min on 16 vCPUs (AMD EPYC)."]}}